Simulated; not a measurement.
{"formula": "Pd2PtP", "space_group": "Pnma", "property": "optical response and colour of a metal", "method": {"name": "r²SCAN", "program": "dft", "known_error": "In our tests on 21 metals, its reflectance near 633 nm missed the measured one by 4 percentage points in the median, but by 19 to 28 in copper, TiN and AuAl₂, and in an earlier test by 38 in VN."}, "notes": ["The spectrum is that of independent particles, without local fields or spin–orbit coupling. The free electrons' damping isn't calculated, but taken as 0.1 eV. The transitions between bands are smeared by 0.1 eV, and their lifetimes, which would smooth peaks and dips, are left out.", "A reflectance is a flat surface's at normal incidence, and the colour is that of its mirror reflection in daylight. They and ε are means over polarisations. The film is free-standing and has that mean ε, and the sunlight is AM1.5G. The sphere is far smaller than the wavelength, and a value for a range is a mean over photon energy.", "The lowest plasmon is taken as the first energy at which ε₁ rises through zero with an ε₂ under 2, or under 5 if that zero is sharp. The strongest peak of energy loss can lie far higher. Over 8 eV ε₁ often grazes zero, so the plasmon can be many eV wide, and another zero could have counted. Its energy hasn't been tested against measurement."], "structure": {"cell": {"a": 5.77, "b": 7.64, "c": 5.386}, "sites": [["Pd", "8d", 0.176, 0.0651, 0.1746], ["Pt", "4c", 0.0202, 0.25, 0.6321], ["P", "4c", 0.3856, 0.25, 0.4688]], "relaxed_in": "r²SCAN", "starting_structure": "a calculated one from the Alexandria database"}, "values": {"unscreened_plasma_energy_of_free_electrons_eV": 3.48, "least_unscreened_plasma_energy_over_polarisations_eV": 3.31, "polarisation_of_plasmon_and_onset": "none, as they are those of the mean ε", "lowest_plasmon_eV": 18.59, "interband_onset_eV": null, "reflectance_percent": {"450 nm": 43, "550 nm": 50, "633 nm": 57, "650 nm": 58}, "permittivity_at_633_nm": {"ε1": -4.0, "ε2": 19}, "interband_ε2": {"0.5 eV": 62, "0.75 eV": 44, "1 eV": 37, "1.25 eV": 27, "1.5 eV": 24, "2 eV": 18, "3 eV": 13, "5 eV": 6.9}, "plasmonic_quality_−ε1/ε2_at_633_nm": 0.21, "colour_CIELAB": {"L*": 77, "a*": 4, "b*": 8, "C*": 9}, "sunlight_absorbed_by_an_opaque_piece_percent": 43, "daylight_through_a_10_nm_film_percent": 30, "width_of_hyperbolic_range_eV": 0.0, "absorption_of_a_small_sphere_in_water_um2_per_um3": {"400 to 700 nm": 18, "700 to 1350 nm": 5.3}, "mean_interband_ε2_from_800_to_2500_nm": 36}, "ground_state": {"method": "r²SCAN", "program": "dft", "energy_above_hull_meV_per_atom": 27, "magnetic_order": "none"}, "notes_on_the_results": {"notes": ["The free electrons' plasma energy is 3.48 eV (3.3 along a, 3.6 along b and 3.5 along c). The mean ε₁ first rises through zero at 2.49 eV, but with an ε₂ of 12 that is too damped to count as a plasmon. The lowest zero that is sharp, or has little loss, is the plasmon at 18.59 eV.", "The mean ε₂ of the transitions between bands is already over 1 at 0.3 eV, the lowest energy that is looked at, so no onset is given. A clear window, in which it stays under 1 just above the plasmon, is looked for only where the plasmon lies under 5 eV.", "The absorption of a small sphere of it in water has no strong, clear peak between 0.5 and 5 eV, but rises to 57 μm² per μm³ by 5 eV. The sphere's plasmon needs ε₁ near −3.5 and a small ε₂.", "From 3.93 eV to 4.89 eV, ε₁ is negative for one polarisation and positive for another, and that is the widest of several such stretches. But to count as hyperbolic it has to be larger in size than ε₂ in both, and no such range is 0.05 eV wide. Within that stretch it comes nearest at 4.52 eV, where ε is −1.5 + 8.1i along a, 1.4 + 7.8i along b and −0.37 + 8.6i along c."]}, "run_times": {"this_property": ["r²SCAN single point with independent-particle optics (16 atoms, 240 k-points, 120-point k-mesh for the optics, 253 bands, k·p interpolation between the k-points): 5.3 min on 4 vCPUs (Intel Xeon)."]}}